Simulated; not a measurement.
{"formula": "Ca6IrAg5", "space_group": "Cmmm", "property": "optical response and colour of a metal", "method": {"name": "r²SCAN", "program": "dft", "known_error": "In our tests on 21 metals, its reflectance near 633 nm missed the measured one by 4 percentage points in the median, but by 19 to 28 in copper, TiN and AuAl₂, and in an earlier test by 38 in VN."}, "notes": ["The spectrum is that of independent particles, without local fields or spin–orbit coupling. The free electrons' damping isn't calculated, but taken as 0.1 eV. The transitions between bands are smeared by 0.1 eV, and their lifetimes, which would smooth peaks and dips, are left out.", "A reflectance is a flat surface's at normal incidence, and the colour is that of its mirror reflection in daylight. They and ε are means over polarisations. The film is free-standing and has that mean ε, and the sunlight is AM1.5G. The sphere is far smaller than the wavelength, and a value for a range is a mean over photon energy.", "r²SCAN puts the filled d bands of Ag too high, so any transitions from them begin too low, in a true metal by some tenths of an eV.", "The lowest plasmon is taken as the first energy at which ε₁ rises through zero with an ε₂ under 2, or under 5 if that zero is sharp. The strongest peak of energy loss can lie far higher. Over 8 eV ε₁ often grazes zero, so the plasmon can be many eV wide, and another zero could have counted. Its energy hasn't been tested against measurement."], "structure": {"cell": {"a": 5.11, "b": 15.352, "c": 7.315}, "sites": [["Ca", "4k", 0, 0, 0.2314], ["Ca", "8n", 0, 0.3426, 0.2407], ["Ir", "2b", 0.5, 0, 0], ["Ag", "2c", 0.5, 0, 0.5], ["Ag", "4i", 0, 0.1742, 0], ["Ag", "4j", 0, 0.1704, 0.5]], "relaxed_in": "r²SCAN", "starting_structure": "a calculated one from the Alexandria database"}, "values": {"unscreened_plasma_energy_of_free_electrons_eV": 4.95, "least_unscreened_plasma_energy_over_polarisations_eV": 4.83, "polarisation_of_plasmon_and_onset": "none, as they are those of the mean ε", "lowest_plasmon_eV": 10.53, "interband_onset_eV": null, "reflectance_percent": {"450 nm": 55, "550 nm": 61, "633 nm": 63, "650 nm": 64}, "permittivity_at_633_nm": {"ε1": -7.6, "ε2": 9.3}, "interband_ε2": {"0.5 eV": 34, "0.75 eV": 25, "1 eV": 22, "1.25 eV": 17, "1.5 eV": 14, "2 eV": 8.9, "3 eV": 4.7, "5 eV": 4.4}, "plasmonic_quality_−ε1/ε2_at_633_nm": 0.82, "colour_CIELAB": {"L*": 82, "a*": 0, "b*": 5, "C*": 5}, "sunlight_absorbed_by_an_opaque_piece_percent": 32, "daylight_through_a_10_nm_film_percent": 44, "width_of_hyperbolic_range_eV": 0.0, "absorption_of_a_small_sphere_in_water_um2_per_um3": {"400 to 700 nm": 38, "700 to 1350 nm": 5.7}, "mean_interband_ε2_from_800_to_2500_nm": 21}, "ground_state": {"method": "r²SCAN", "program": "dft", "energy_above_hull_meV_per_atom": 47, "magnetic_order": "none"}, "notes_on_the_results": {"notes": ["The free electrons' plasma energy is 4.95 eV (5.0 along a, 4.8 along b and 5.0 along c). The mean ε₁ first rises through zero at 4.21 eV, but with an ε₂ of 3.0 that is too damped to count as a plasmon. With such a loss a zero counts only if its width is under a fifth of its energy, and this one's width is 1.28 eV. The lowest zero that is sharp, or has little loss, is the plasmon at 10.53 eV.", "Up to 8 eV, the mean ε₂ of the transitions between bands has a local peak of 4.7 at 5.2 eV. It is already over 1 at 0.3 eV, the lowest energy that is looked at, so no onset is given. A clear window, in which it stays under 1 just above the plasmon, is looked for only where the plasmon lies under 5 eV.", "Between 0.5 and 5 eV, a small sphere of it in water absorbs with its most prominent peak at 3.48 eV, where its cross-section for each volume is 88 μm² per μm³ and ε is −2.1 + 3.4i for the polarisation that absorbs most. The sphere's plasmon needs ε₁ near −3.5 and a small ε₂.", "From 7.64 eV to 8 eV, the highest that is looked at, ε₁ is negative for one polarisation and positive for another, and that is the widest of several such stretches. But to count as hyperbolic it has to be larger in size than ε₂ in both, and no such range is 0.05 eV wide. Within that stretch it comes nearest at 7.76 eV, where ε is 0.01 + 2.3i along a, −0.09 + 2.4i along b and 0.10 + 2.0i along c."]}, "run_times": {"this_property": ["r²SCAN single point with independent-particle optics (12 atoms, 192 k-points, 96-point k-mesh for the optics, 203 bands, k·p interpolation between the k-points): 2.6 min on 4 vCPUs (AMD EPYC)."]}}